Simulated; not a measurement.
{"formula": "Cs3Tl3CdCl8", "space_group": "R-3m", "property": "orbital make-up of the electronic states", "method": {"name": "r²SCAN+rVV10, with Löwdin's projections of the states", "program": "our DFT code", "known_error": "In our tests on 61 crystals, our DFT code and VASP agreed within 0.05 eV on a centre and 1 point on a share nine times in ten, but another choice of orbitals often changes a share by 10 to 60% of itself, and typically moves a centre by 0.1 eV, or by 0.3 for an early metal's d and 0.7 for a metal's p."}, "notes": ["Our DFT code projects the states on free atoms' orbitals, made orthogonal by Löwdin's method, and our own script averages over energy, so counts and shares are approximate.", "A shell's centre is the mean energy of the middle 80% of its filled states, over all its element's atoms, and its marks are the means around their 10% and 90% points. Its count includes its share of the bonds, so a formally empty shell has one too.", "In our tests against measurement (in arXiv:1505.05245 and arXiv:2007.11150), r²SCAN put the d states of Zn and Cd 1.6 to 3.2 eV too high.", "Energies are from the valence-band top, and states are counted down to −17 eV. A shell may have gaps between its marks, so its centre is a mean and needn't be a level. Weight in a distant band can pull a mark far out, and the centre too.", "The shares of the highest filled and the lowest empty state are means over any states that are degenerate with them. Those within 0.3 eV can differ, since a flatter band nearby can outweigh that state.", "The rest of the states lies in shells that aren't named, such as most elements' outer s, or in no orbital, as between the atoms. Most metals' empty p shells aren't projected on, so their neighbours' counts and shares take in part of that weight.", "The empty d shell of Cs isn't projected on, so the other atoms' shares take in part of that weight.", "These states are calculated without spin–orbit coupling, which would split Cs 5p and Tl 6p.", "The remaining notes are on the crystal's structure and ground state.", "Without spin–orbit coupling, the gap in r²SCAN+rVV10 of a halide of Tl or Pb is typically about 10% too narrow.", "With spin–orbit coupling a gap in r²SCAN+rVV10 is usually too narrow, so it needn't be nearer the real one than the gap without."], "structure": {"cell": {"a": 9.483, "c": 21.448}, "sites": [["Cs", "9d", 0.5, 0, 0.5], ["Tl", "9e", 0.5, 0, 0], ["Cd", "3b", 0, 0, 0.5], ["Cl", "6c", 0, 0, 0.2583], ["Cl", "18h", 0.1321, 0.8679, 0.5726]], "relaxed_in": "r²SCAN+rVV10", "starting_structure": "a calculated one from the Alexandria database"}, "values": {"filled_shells": {"Cs 5p": {"electrons_per_atom": 6.0, "centre_eV": -6.8, "lower_mark_eV": -7.0, "upper_mark_eV": -6.5}, "Tl 6s": {"electrons_per_atom": 1.9, "centre_eV": -3.03, "lower_mark_eV": -4.1, "upper_mark_eV": -0.2}, "Tl 6p": {"electrons_per_atom": 0.7, "centre_eV": null, "lower_mark_eV": null, "upper_mark_eV": -1.3}, "Cd 4d": {"electrons_per_atom": 10.0, "centre_eV": -6.8, "lower_mark_eV": -6.9, "upper_mark_eV": -6.5}, "Cl 3p": {"electrons_per_atom": 5.6, "centre_eV": -1.51, "lower_mark_eV": -3.0, "upper_mark_eV": -0.6}}, "shares_within_0.3_eV_of_the_valence_band_top_percent": {"Cl 3p": 68, "Tl 6s": 30, "the rest": 2}, "shares_within_0.3_eV_of_the_conduction_band_bottom_percent": {"Tl 6p": 53, "Cl 3p": 6, "Tl 6s": 1, "the rest": 39}, "shares_of_the_highest_filled_state_percent": {"Cl 3p": 69, "Tl 6s": 29, "the rest": 2}, "shares_of_the_lowest_empty_state_percent": {"Tl 6p": 65, "Cl 3p": 2, "the rest": 34}}, "ground_state": {"method": "r²SCAN+rVV10", "program": "our DFT code", "energy_above_hull_meV_per_atom": 69, "magnetic_order": "none"}, "notes_on_the_results": {"notes": ["Part of Tl 6p lies far down, among the s bands, which pull its lower mark down to −13.8 eV, and can pull its centre too, which comes out at −4.22 eV, so neither is given as a value.", "The highest energy at which Cs 5p holds most of the states is −6.63 eV, and the next band begins 2.50 eV above that."]}, "run_times": {"this_property": ["Our DFT code, r²SCAN+rVV10 single point with density of states (15 atoms, 4×4×4 k-mesh, 8×8×8 k-mesh for the density of states): 42 s on 16 vCPUs (Intel Xeon)."]}}